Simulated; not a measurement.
{"fragment": "CHCH2OH", "formula": "C2H4O", "face": "Ru(0001)", "about": "Part of a network of reactions for the thermal atomic layer deposition of Ru on itself. The slab was cut from the crystal at rev-vdW-DF2's lattice (a = 2.711, c = 4.276 Å), and is 6.4 Å thick, with its lowest 50% of atoms held. In rev-vdW-DF2's tests of this slab with Cl, CO and an adatom, a finer k-mesh than the energies' moved an energy of adsorption by up to 0.01 eV (0.5%), a wider cell (where the site was the same) by 0.01 eV (0.6%), and more held layers by 0.07 eV (3.3%), where the percentages are of those energies' mean size.", "method": "Plane-wave PAW DFT. rev-vdW-DF2 made the structures and vibrations, from starts that learned potentials proposed, and r²SCAN+rVV10, optB88-vdW and RPBE are single points on those structures. optB88-vdW is close kin to rev-vdW-DF2, so their agreement shows little, and RPBE has no dispersion, so it binds large fragments too weakly. A star marks what is adsorbed. Each fragment is alone in its cell on a clean face, where a film that grows is crowded and rough. Energies are electronic, with no zero-point energy unless they say so. The slab is Ru64, with its lowest 32 atoms held, in a cell of 1.02 nm² by 22.5 Å, with a dipole correction. Its k-mesh is 2×2 shifted for structures and 3×3 shifted for energies, which are extrapolated from a Gaussian smearing of 0.2 eV. Each energy had a search for lower electronic states. rev-vdW-DF2's also tested for a magnet, and the other methods have spin only where it found one. Free molecules and solids were relaxed in rev-vdW-DF2 too, in cells and meshes of their own, and each method has one cutoff for them and the slab. Atoms count as bonded within 1.22 times the sum of their covalent radii plus 0.1 Å, and hollows of different stacking aren't told apart. Wavenumbers are with the slab held still, so by the reduced mass the stretch of a bond to one of its atoms is too low, by up to about half where that atom is much the lighter.", "search": "The learned potential PET-MAD relaxed 112 starts, which were made by docking it at random sites. It then tried 64 changes to the lowest. Another learned potential relaxed 144 more starts. DFT relaxed 5 of the proposed structures.", "known_errors": ["Against 9 binding energies of H, O and small molecules on Ru, Rh and Ir, derived from measurements, the mean absolute error was 0.33 eV (29% of the mean size) in rev-vdW-DF2, 0.49 (43%) in r²SCAN+rVV10, 0.33 (29%) in optB88-vdW and 0.29 (25%) in RPBE. In rev-vdW-DF2, all of them were too strong. RPBE's error is mostly that of NH₃ and two alkanes, which it binds too weakly or not at all. In rev-vdW-DF2, 7 differences between them of over 0.2 eV (0.61 on average) were 25% off, and 100% had the right sign. So rev-vdW-DF2 missed our pass mark (0.2 eV and 25%, with differences under 50% off and 85% right in sign). Trends between faces are barely tested. No measured case had a halogen, a precursor or a large ligand, or was on Mo or a compound.", "A random 75 early fragments were searched again, about three times as hard and from another seed. In rev-vdW-DF2 that found a state over 0.1 eV lower (3% of a mean formation energy) in 6 of them, by at most 0.8 eV. The larger ones among them had had about 50 to 65 starts on PET-MAD, where later ones have 112."], "first_starts_that_became_something_else_on_PET-MAD": {"CH2CHOH*": 2, "CHCHOH* + H*": 2}, "formation_energy_eV": {"reaction": "2 CH4(g) + H2O(g) → CHCH2OH* + 3 H2(g)", "rev-vdW-DF2": 1.54, "r²SCAN+rVV10": 1.6, "optB88-vdW": 1.59, "RPBE": 2.79, "range": "1.25 eV, 66% of their mean size (0.06 eV without RPBE)", "signs": "agree"}, "in_rev-vdW-DF2": {"bonded": "C to 3 Ru; H to 1 Ru; O to 1 Ru", "bonds_to_the_slab_Å": {"C1–Ru(s)": [2.07, 2.08, 2.33], "H2–Ru(s)": [1.99], "O6–Ru(s)": [2.33]}, "own_bonds_Å": {"C1–H2": 1.17, "C1–C3": 1.52, "C3–H4": 1.1, "C3–H5": 1.1, "C3–O6": 1.47, "O6–H7": 0.98}, "bader_charge_e": -0.41, "bader_charges_e": {"C1": -0.44, "H2": -0.02, "C3": 0.45, "H4": 0.05, "H5": 0.03, "O6": -1.03, "H7": 0.55}, "work_function_eV": {"clean": 5.3, "with_it": 4.65}, "d_band_centre_of_the_bonded_atoms_when_clean_eV": -1.46, "largest_move_of_a_slab_atom_Å": 0.08, "wavenumbers_cm-1": "104 118 140 226 362 428 466 558 614 863 897 952 1125 1234 1291 1312 1410 2300 2920 2973 3492", "poses_and_their_eV_above_it_on_the_structures_mesh": [["C to 3 Ru; H to 1 Ru; O to 1 Ru", 0.0], ["C to 2 Ru; O to 1 Ru", 0.02], ["C to 3 Ru; C to 1 Ru; H to 1 Ru; O to 1 Ru", 0.18], ["C to 3 Ru; H to 1 Ru", 0.21], ["C to 3 Ru; H to 1 Ru (×2); C to 1 Ru", 0.39]], "structure_Å": "C1 0.00 0.00 1.46; H2 0.93 -0.55 1.88; C3 -0.82 0.40 2.67; H4 -1.27 -0.48 3.16; H5 -0.20 0.94 3.42; O6 -1.95 1.27 2.32; H7 -1.64 2.20 2.37; Ru(s) 1.60 -0.93 0.04; Ru(s) 0.28 1.48 0.03; Ru(s) -1.15 -0.98 0.03; Ru(s) -2.45 1.40 0.04"}, "run_times": ["a search for a fragment's poses with the learned potential PET-MAD (71 atoms): 426 s on 16 vCPUs (AMD EPYC).", "relaxations with a learned potential, and not DFT (71 atoms): 19 s on one shared H100.", "rev-vdW-DF2 relaxation of a slab, 6 runs (64 to 71 atoms): 29 to 142 s each on 16 vCPUs (AMD EPYC).", "rev-vdW-DF2 single point on a slab, with a search for lower electronic states, 4 runs (64 to 71 atoms): 16 to 310 s each on 16 vCPUs (AMD EPYC).", "r²SCAN+rVV10 single point on a slab, with a search for lower electronic states, 2 runs (64 to 71 atoms): 130 to 178 s each on 16 vCPUs (AMD EPYC).", "optB88-vdW single point on a slab, with a search for lower electronic states, 2 runs (64 to 71 atoms): 32 to 57 s each on 16 vCPUs (AMD EPYC).", "RPBE single point on a slab, with a search for lower electronic states, 2 runs (64 to 71 atoms): 24 to 45 s each on 16 vCPUs (AMD EPYC).", "rev-vdW-DF2 force constants of an adsorbate by finite differences in the DFT code, 2 runs (71 atoms): 344 to 366 s each on 16 vCPUs (AMD EPYC)."]}